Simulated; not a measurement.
{"title": "A matched pair for the selective deposition of Mo: Mo(PhEt)₂, with aniline as the inhibitor, on Mo(110) and on SiO₂", "precursor": "Mo(PhEt)₂ [bis(ethylbenzene)molybdenum]", "inhibitor": "aniline", "co-reactant": "H₂ [hydrogen]", "series": ["Selective deposition: each precursor, after aniline, on two surfaces. The first is bare Mo(110), and the second is amorphous SiO₂ with 4.1 OH per nm²", "Selective deposition: Mo(PhEt)₂ [bis(ethylbenzene)molybdenum], after each inhibitor, on two surfaces. The first is bare Mo(110), and the second is amorphous SiO₂ with 4.1 OH per nm²"], "method": "Plane-wave PAW DFT, on periodic slabs. Learned potentials quenched any glass and proposed the poses and paths, and r²SCAN+rVV10 refined the lowest, so it gives the structures, bond lengths and charges. The other functionals' energies are single points on those structures, with hybrids only where the slab has a gap. A lower pose or path may exist, and only a few sorts of first reaction were searched. On a layer those were up to three sorts at what is left of the surface, and one attack on the inhibitor.", "known_errors": "Such calculations failed our test of whether they predict a measured selectivity. A kinetic rule, which we fixed beforehand, turned their energies into a call of growth on one surface, on the other, or with no selectivity. It was right for 22 of 50 published cases (44%), where always saying “no selectivity” is right for 25. Of the 25 selective cases it got 6 and had 3 backwards, and it called 9 of the other 25 selective. Where all the functionals agreed it was right for 19 of 38. On 24 further cases it got 11, as does that same guess. This tests the slabs, the energies and that rule together, and says nothing of any one energy's accuracy. The simpler comparisons of rates that are given here weren't tested themselves, and neither they nor the methods' agreement should be read as a forecast of whether or where a film grows. Each surface is one small, ideal patch, which is taken to stay as it is. A rate is that of the most reactive site that was found, however scarce, so a face with few such sites can seem as reactive as one with many. Steps, grain boundaries, dirt, later reactions, the precursor's decomposition in the gas and the growth of nuclei are left out, so a ratio of first steps' rates isn't a film's selectivity. This method's transition states missed our check against measurements: r²SCAN+rVV10 put 18 of 19, mostly of small molecules on silicon and metals, lower against the gas than experiments do, and was off by 0.38 eV on average (76% of their mean size, or 3.7 decades in a rate at 250 °C), and rev-vdW-DF2 by 0.30 eV (59%). A second check judged r²SCAN+rVV10's mean errors by pass marks that we fixed beforehand. Its measurements are mostly of small molecules, and its desorptions mostly of weakly bound ones, near 200 K. The 55 free-energy barriers to desorption from metals were 22% off, mostly too high, which passes, but is no better than guessing one value for all (rev-vdW-DF2 was 30% off, mostly too low, and misses). Without Au and Ag r²SCAN+rVV10's error is 32%, which would miss. The 31 on bare oxides and graphite were 18% off, which passes (rev-vdW-DF2 was 29% off, and misses). The 20 prefactors of desorption were 1.5 decades off, mostly too high, which only just passes, but is no better than guessing one value for all. The 16 free-energy barriers to a first reaction on metals were 26% off, mostly too low, which misses (rev-vdW-DF2 was 26% off, mostly too low, and misses). The 14 free-energy barriers to a layer's decomposition on metals were 51% off, mostly too high, which misses, and is no better than guessing one value for all (rev-vdW-DF2 was 50% off, and misses). The worst was four times too high, in a perfect layer that left its fragments no free site, and 3 more layers gave no value. The 10 chances that a precursor reacts at a collision were 4.2 decades off, too high in 8, which misses, and is no better than guessing one value for all (rev-vdW-DF2 was 4.0 decades off, too high in 8, and misses). About half of those references are our estimates from the dose that saturates a face, whereas the calculation is for its best site. The 12 chances that H₂ or CH₄ reacts at a collision with a metal were 1.6 decades off, too high in 12, which passes (rev-vdW-DF2 was 1.0 decades off, too high in 10, and passes). The 43 full layers' densities were 27% off, which misses. On metals the outcome was right for 42 of 43 molecules that react on heating, and 18 of 27 that leave whole, which misses. Another 5 of its slowest cases hadn't ended. No rate was checked for a precursor of Mo, Ru or Hf, on a native oxide, or for any precursor on a layer. The SiO₂ slab isn't in its lowest form. The values here count from the slab as it was prepared, unless they say otherwise.", "definitions": "Energies are electronic ones, in eV, with no zero-point term. A binding energy, a top and a reaction energy count from the surface and the molecule apart, and are negative where they lie lower. A reaction's top is its highest saddle, or what stands in for one, and its products may lie higher still. Its barrier is that top above the whole molecule's bound state, as it's given. No barrier was searched between that state and the gas or a path's start, so the desorption barrier is taken as the binding's size. A reaction's values are those of the site where its path was followed, and its product may lie lower at another. A table of the fastest reaction's rates takes each method's own fastest at each temperature. But on a layer each reaction's way in from the gas was followed too, and gives the top where it's the harder step. A layer's loss counts from the intact layer, with any co-reactant apart. It's that of one of the better-held molecules, so a weaker one may go sooner, and the last ones later. A method that has no value for it is given r²SCAN+rVV10's in the fates. Those and the uptakes are a freshly dosed layer's, before any co-reactant. A star marks what is bound to the surface, and ·H a molecule or ligand that has taken up a hydrogen.", "rates": {"about": "Rates are by transition-state theory, from each named method's energies on r²SCAN+rVV10's structures, with a value for each temperature. The spread is the range of the methods' logarithms. rev-vdW-DF2 and optB88-vdW are close kin, so their agreement shows little. Gases are ideal, with their translation, rigid rotation, symmetry number and spin. Calculated vibrations are r²SCAN+rVV10's harmonic ones, of the whole molecule and of the surface's light atoms that it engages. A small imaginary one counts as real, and any under 50 cm⁻¹ is raised to that. Estimated vibrations come from a rule of ours, which turns a gas's rigid motions into soft vibrations and is fitted to calculated ones, so their prefactors are only typical ones. On 919 calculated states, most of them outside that fit, it misses the free energy's thermal part by 12% on average (about 13-fold in a rate at 280 °C), and by far more with bulky ligands, so it's shifted to match a like calculated state where there is one. For a bulky precursor that is bonded or reacting on an insulator's layer, that shift instead comes from fits of ours to how tightly its structure is held, made on about 4,000 calculated states. With each face left out in turn, they miss those states' thermal part by 5% on average (about threefold in a rate at 250 °C). They're less sure in the most crowded states, and at a top that is no saddle. On a conductor's layer the same fits are used, and are less sure, since they were made on insulators. They're corrected there by half of their mean miss on the clean face, for that precursor or else for others. Every site is taken to cover 0.2 nm², to match the calculated one, to ignore its neighbours and to trap each molecule that strikes it while it's empty. Desorption follows from that by detailed balance. “At once” marks a constant over kT/h, about 10¹³ s⁻¹, where this theory fails and no spread is given. A reaction's rate is how fast an unreacted site is converted for good, if that were its only reaction. A product can fall back until its by-product leaves, or until a further step uses it up, which is assumed to take a second. Only the time that a site spends unreacted is counted, so a rate can exceed that step's. A layer's group that leaves as a molecule counts as lost only once it's in the gas. An H atom that splits off an arriving molecule on a metal is assumed not to return. The rate includes the wait for a molecule, so it can't exceed the collisions, and methods that all reach that limit may still differ on the barrier. Tunnelling, other conformers and a weakly bound molecule's free gliding are left out, so the spread isn't the whole error. These are single steps on an ideal face, and not rates of growth.", "celsius": [150, 250, 350], "pressures_Pa": {"precursor": 10, "inhibitor": 100, "co-reactant": 100}}, "surfaces": {"Mo(110)": {"is": "bare Mo(110)", "work_function_eV": {"r²SCAN+rVV10": 4.74}}, "SiO₂": {"is": "amorphous SiO₂ with 4.1 OH per nm²", "note": "This is one patch of 1.5 nm² of one glass, whose sites differ from each other and from other patches'. It has strained small rings, and hollows about 5 Å deep.", "slab's_band_edges_from_the_vacuum_eV": {"r²SCAN+rVV10": {"highest_filled": -8.15, "lowest_empty": -1.93}, "HSE06-D3(BJ)": {"highest_filled": -9.09, "lowest_empty": -1.75}}}}, "precursor_on_the_clean_surfaces": {"SiO₂": {"cell": "1.45 nm², 101 atoms before the gas, 1×1 k-points and 540 eV", "whole_molecule": {"held_by": "no bond or hydrogen bond, going by distances", "shortest_distances_Å": {"its Mo to the face's H": 2.83}, "bader_charge_of_the_bound_molecule_e": 0.12, "binding_energy_eV": {"r²SCAN+rVV10": -1.25, "rev-vdW-DF2": -1.07, "optB88-vdW": -1.46, "HSE06-D3(BJ)": -1.32, "ωB97M-V": -1.36, "spread": "0.39 eV (31%)"}, "vibrations": "calculated", "desorption": {"log10_prefactor_per_second_at_250_C": 18.4, "log10_rate_constant_per_second": {"r²SCAN+rVV10": [5.3, 7.8, 9.5], "rev-vdW-DF2": [7.4, 9.5, 10.9], "optB88-vdW": [2.8, 5.8, 7.8], "HSE06-D3(BJ)": [4.4, 7.1, 8.9], "ωB97M-V": [4.0, 6.8, 8.6], "spread": [4.6, 3.7, 3.1]}}}, "fastest_reaction_by_r²SCAN+rVV10_at_250_C": {"equation": "O–H* + Mo(PhEt)₂ → O–Mo(PhEt)(PhEt·H)*", "doubts": ["Its top is the highest structure on the lowest way through all that DFT's search calculated, and may be no true saddle.", "Some of these results are doubtful; see the notes after them."], "sort": "addition of the face's O–H to its PhEt ligand and its Mo", "lengths_at_its_top_Å": {"O–H, parting": 2.18, "H–C, forming": 1.13, "Mo–O, forming": 3.33}, "bader_charge_of_the_gas's_atoms_at_its_end_e": 0.81, "reaction_energy_eV": {"r²SCAN+rVV10": -1.13, "rev-vdW-DF2": -1.01, "optB88-vdW": -1.49, "HSE06-D3(BJ)": -1.05, "spread": "0.48 eV (42%)"}, "vibrations": "calculated", "log10_prefactor_per_second_at_250_C": 12.7, "notes_on_the_results": {"doubts": ["An approximate top stands in for its transition state, so its rate is rough. By r²SCAN+rVV10 at 250 °C its product mostly falls back, so its rate rests on the assumed further step, and would be higher if that is quicker.", "Its reaction energy is that of a lower form of the product, to which no way was calculated."]}}, "other_reactions": [{"equation": "Mo(PhEt)₂ → Mo(PhEt)* + PhEt", "doubts": ["Some of these results are doubtful; see the notes after them."], "r²SCAN+rVV10": {"reaction_energy_with_the_by_product_in_the_gas_eV": 1.58}, "notes_on_the_results": {"doubts": ["Its top is a constrained structure, and no saddle."]}}]}}, "inhibitor_on_the_clean_surfaces": {"Mo(110)": {"cell": "1.12 nm², 64 atoms before the gas, 3×3 k-points and 510 eV", "whole_molecule": {"held_by": "10 bonds between its C and the face's Mo and 1 bond between its N and the face's Mo", "shortest_distances_Å": {"its C to the face's Mo": 2.2, "its N to the face's Mo": 2.3}, "its_most_stretched_bond": "C–C, by 5%", "bader_charge_of_the_bound_molecule_e": -0.97, "binding_energy_eV": {"r²SCAN+rVV10": -3.47, "rev-vdW-DF2": -3.16, "optB88-vdW": -2.94, "spread": "0.53 eV (15%)"}, "vibrations": "calculated", "desorption": {"log10_prefactor_per_second_at_250_C": 19.2, "log10_rate_constant_per_second": {"r²SCAN+rVV10": [-22.3, -14.3, -9.0], "rev-vdW-DF2": [-18.6, -11.3, -6.4], "optB88-vdW": [-16.0, -9.2, -4.7], "spread": [6.3, 5.1, 4.3]}}}, "fastest_reaction_by_r²SCAN+rVV10_at_250_C": {"equation": "aniline → NHPh* + H*, by N–H scission", "doubts": ["Some of these results are doubtful; see the notes after them."], "sort": "scission of its N–H bond", "lengths_at_its_top_Å": {"N–H, parting": 1.4}, "bader_charge_of_the_gas's_atoms_at_its_end_e": -1.69, "barrier_eV": {"r²SCAN+rVV10": 0.92, "rev-vdW-DF2": 0.9, "optB88-vdW": 0.92, "spread": "0.02 eV (2%)"}, "reaction_energy_eV": {"r²SCAN+rVV10": -3.72, "rev-vdW-DF2": -3.34, "optB88-vdW": -3.16, "spread": "0.56 eV (15%)"}, "vibrations": "calculated", "log10_prefactor_per_second_at_250_C": 13.4, "notes_on_the_results": {"doubts": ["By r²SCAN+rVV10 at 250 °C its H could return within a second, so its rate holds only if that H is carried off.", "Its reaction energy is that of a lower form of the product, to which no way was calculated."]}}, "log10_rate_of_the_fastest_reaction_per_site_per_second": {"r²SCAN+rVV10": [4.4, 5.3, 5.3], "rev-vdW-DF2": [4.6, 5.3, 5.3], "optB88-vdW": [4.4, 5.3, 5.3], "spread": [0.2, 0.0, 0.0]}, "other_reactions": [{"equation": "aniline → C₆H₆N* + H*, by C–H scission", "r²SCAN+rVV10": {"reaction_energy_eV": -3.48}}]}, "SiO₂": {"cell": "1.45 nm², 101 atoms before the gas, 1×1 k-points and 540 eV", "whole_molecule": {"held_by": "1 hydrogen bond between its N and the face's H", "shortest_distances_Å": {"its N to the face's H": 1.73}, "bader_charge_of_the_bound_molecule_e": 0.11, "binding_energy_eV": {"r²SCAN+rVV10": -1.13, "rev-vdW-DF2": -1.03, "optB88-vdW": -1.3, "HSE06-D3(BJ)": -1.16, "ωB97M-V": -1.17, "spread": "0.27 eV (24%)"}, "vibrations": "calculated", "desorption": {"log10_prefactor_per_second_at_250_C": 17.4, "log10_rate_constant_per_second": {"r²SCAN+rVV10": [5.1, 7.5, 9.0], "rev-vdW-DF2": [6.3, 8.5, 9.9], "optB88-vdW": [3.1, 5.8, 7.7], "HSE06-D3(BJ)": [4.7, 7.2, 8.8], "ωB97M-V": [4.7, 7.1, 8.7], "spread": [3.2, 2.7, 2.2]}}}, "fastest_reaction_by_r²SCAN+rVV10_at_250_C": {"equation": "OH* + aniline → NHPh* + H₂O", "doubts": ["Some of these results are doubtful; see the notes after them."], "sort": "condensation of its N–H with the face's O–H group", "lengths_at_its_top_Å": {"N–H, parting": 1.34, "O–H, parting": 1.34, "Si–N, forming": 1.85, "H–O, forming": 1.18}, "barrier_eV": {"r²SCAN+rVV10": 1.66, "rev-vdW-DF2": 1.54, "optB88-vdW": 1.68, "HSE06-D3(BJ)": 1.67, "ωB97M-V": 1.8, "spread": "0.26 eV (16%)"}, "desorption_barrier_of_the_by_product_eV": {"r²SCAN+rVV10": 0.5, "rev-vdW-DF2": 0.38, "optB88-vdW": 0.46, "HSE06-D3(BJ)": 0.39, "ωB97M-V": 0.47, "spread": "0.12 eV (24%)"}, "vibrations": "calculated", "log10_prefactor_per_second_at_250_C": 11.8, "notes_on_the_results": {"doubts": ["An approximate top stands in for its transition state, so its rate is rough.", "Its top is a saddle that a separate search of ours found, and wasn't converged again here."]}}, "log10_rate_of_the_fastest_reaction_per_site_per_second": {"r²SCAN+rVV10": [-6.4, -4.9, -4.1], "rev-vdW-DF2": [-5.8, -4.7, -4.0], "optB88-vdW": [-6.5, -3.6, -3.0], "HSE06-D3(BJ)": [-6.5, -4.7, -4.0], "ωB97M-V": [-8.1, -5.9, -5.0], "spread": [2.3, 2.3, 2.0]}, "other_reactions": [{"equation": "aniline → NHPh* + H*, by N–H scission, opening one of the face's Si–O bonds", "r²SCAN+rVV10": {"reaction_energy_eV": -0.46}, "notes_on_the_results": {"doubts": ["At 250 °C its product mostly falls back."]}}]}}, "inhibitor_layers": {"Mo(110)": {"form": "a layer of C₆H₆N from aniline, held by N–Mo and C–Mo bonds (aniline → C₆H₆N* + ½ H₂)", "molecules_in_the_cell": 4, "molecules_per_nm2": 2.6, "height_Å": 2.8, "bonds_to_the_face": {"N–Mo": {"for_each_molecule": 2.2, "mean_Å": 2.29}, "C–Mo": {"for_each_molecule": 9.5, "mean_Å": 2.43}}, "share_of_the_face_hidden_from_above": 0.93, "widest_opening_from_above_Å": 1.1, "widest_opening_with_one_missing_Å": 4.7, "energy_of_adding_the_first_eV": {"r²SCAN+rVV10": -3.3, "rev-vdW-DF2": -3.06, "optB88-vdW": -2.84, "spread": "0.46 eV (14%)"}, "loss_by_H₂": {"equation": "C₆H₆N* + H₂ → aniline + H*", "doubts": ["Some of these results are doubtful; see the notes after them."], "top_eV": {"r²SCAN+rVV10": 1.12, "rev-vdW-DF2": 1.14, "optB88-vdW": 1.23, "spread": "0.11 eV (10%)"}, "note": "In r²SCAN+rVV10 its top is crossed far faster than this, and the rate is set by the escape of what leaves.", "reaction_energy_with_the_by_product_adsorbed_eV": {"r²SCAN+rVV10": -0.27, "rev-vdW-DF2": -0.11, "optB88-vdW": -0.04, "spread": "0.23 eV (85%)"}, "reaction_energy_with_the_by_product_in_the_gas_eV": {"r²SCAN+rVV10": 2.42, "rev-vdW-DF2": 2.2, "optB88-vdW": 2.02, "spread": "0.40 eV (17%)"}, "the_same_with_the_product_settled_to_a_lower_form_which_the_rates_do_not_use_eV": {"r²SCAN+rVV10": 2.03, "rev-vdW-DF2": 1.83, "optB88-vdW": 1.66, "spread": "0.37 eV (18%)"}, "vibrations": "calculated", "notes_on_the_results": {"doubts": ["A stretch of its way has no located saddle, and a higher one may lie there.", "One of its bonds parts where no saddle was located, so its saddle is that of another stage.", "The layer is crowded, in that its weakest molecule gains 0.5 eV less than a lone one in r²SCAN+rVV10. Any one molecule's loss can relieve that, so a fast loss may only thin the layer."]}}}, "SiO₂": {"form": "a layer of C₆H₆N from aniline, held by N–Si bonds, in place of some of the face's OH (aniline + OH* → C₆H₆N* + H₂O)", "molecules_in_the_cell": 5, "molecules_per_nm2": 3.4, "height_Å": 3.9, "bonds_to_the_face": {"N–Si": {"mean_Å": 1.7}}, "hydrogen_bonds": {"the face's O–H to its N": {"for_each_molecule": 0.2, "mean_Å": 1.78}, "its N–H to the face's O": {"for_each_molecule": 0.2, "mean_Å": 2.17}}, "share_of_the_face_hidden_from_above": 0.81, "widest_opening_from_above_Å": 3.2, "widest_opening_with_one_missing_Å": 4.3, "energy_of_adding_the_first_eV": {"r²SCAN+rVV10": 0.11, "rev-vdW-DF2": 0.12, "optB88-vdW": -0.07, "HSE06-D3(BJ)": -0.05, "ωB97M-V": 0.0, "spread": "0.19 eV (173%)"}, "notes_on_the_results": {"doubts": ["By r²SCAN+rVV10 this form wouldn't be taken up in 100 s at 100 Pa and then stay for a second, between 100 and 300 °C, so the layer may not form.", "At 200 °C, with the inhibitor at 100 Pa and what it gives off at 0.1 Pa, this layer's free energy is about 0.4 eV a cell above that of a layer of 1 molecule, by r²SCAN+rVV10 and a lone molecule's thermal terms. So it would fill only with more of the inhibitor, or less of that gas."]}}}, "precursor_on_a_full_layer": {"Mo(110)": {"cell": "1.54 nm², with 140 atoms in the slab and its layer, 2×2 k-points and a cutoff of 510 eV", "not_searched": ["No attack on the inhibitor was searched, since none of the usual sorts suits it and this precursor."], "whole_molecule": {"held_by": "no bond or hydrogen bond, going by distances", "shortest_distances_Å": {"its H to an inhibitor's H": 2.14}, "height_of_its_Mo_above_the_undisturbed_layer's_highest_heavy_atom_Å": 4.4, "bader_charge_of_the_bound_molecule_e": 0.05, "binding_energy_eV": {"r²SCAN+rVV10": -0.94, "rev-vdW-DF2": -0.8, "optB88-vdW": -1.1, "spread": "0.30 eV (32%)"}, "vibrations": "estimated", "desorption": {"log10_prefactor_per_second_at_250_C": 18.4, "log10_rate_constant_per_second": {"r²SCAN+rVV10": [8.6, 10.5, 11.8], "rev-vdW-DF2": [10.2, 11.8, 12.8], "optB88-vdW": [6.7, 9.0, 10.5], "spread": [3.5, 2.8, 2.3]}}}, "fastest_reaction_by_r²SCAN+rVV10_at_250_C": {"equation": "Mo(PhEt)₂ → C₁₆H₁₉Mo* + H*, by C–H scission, where the product has changes beyond this equation (1 C₈H₁₀ parted from the Mo)", "doubts": ["Some of these results are doubtful; see the notes after them."], "sort": "scission of one of its C–H bonds", "lengths_at_its_top_Å": {"C–H, parting": 1.33}, "reaction_energy_eV": {"r²SCAN+rVV10": -0.01, "rev-vdW-DF2": 0.17, "optB88-vdW": -0.32, "spread": "0.49 eV"}, "vibrations": "estimated", "log10_prefactor_per_second_at_250_C": 12.3, "notes_on_the_results": {"doubts": ["Its saddle wasn't followed down to the reactants and the products.", "The search moved inhibitors by up to 4.1 Å across the face, and the energies include that. No barrier to those moves was calculated, so the layer may block more than this shows.", "Other bonds changed too, or an inhibitor was pushed up, and the energies include that."]}}}, "SiO₂": "It wasn't calculated, since this layer isn't shown to stay at any of these temperatures, by any of the methods."}, "precursor_on_a_layer_with_one_molecule_missing": {"Mo(110)": {"cell": "1.54 nm², with 127 atoms in the slab and its layer, 2×2 k-points and a cutoff of 510 eV", "not_searched": ["No further reaction was searched, since in the learned potential the precursor reacts freely with the face itself."], "whole_molecule": {"held_by": "bonding of its Mo to the face's Mo, bonding of its C to the face's Mo and bonding of its H to the face's Mo", "shortest_distances_Å": {"its C to the face's Mo": 2.3, "its Mo to the face's Mo": 2.63}, "height_of_its_Mo_above_the_undisturbed_layer's_highest_heavy_atom_Å": -0.1, "bader_charge_of_the_bound_molecule_e": -0.73, "binding_energy_eV": {"r²SCAN+rVV10": -1.43, "rev-vdW-DF2": -1.16, "optB88-vdW": -1.26, "spread": "0.27 eV (19%)"}, "vibrations": "estimated", "desorption": {"log10_prefactor_per_second_at_250_C": 18.1, "log10_rate_constant_per_second": {"r²SCAN+rVV10": [0.2, 3.6, 6.0], "rev-vdW-DF2": [3.4, 6.3, 8.2], "optB88-vdW": [2.2, 5.3, 7.3], "spread": [3.2, 2.7, 2.2]}}}, "fastest_reaction_by_r²SCAN+rVV10_at_250_C": {"equation": "Mo(PhEt)₂ → C₁₆H₁₉Mo* + H*, by C–H scission", "sort": "scission of one of its C–H bonds", "lengths_at_its_top_Å": {"C–H, parting": 1.32}, "barrier_eV": {"r²SCAN+rVV10": 0.0, "rev-vdW-DF2": 0.0, "optB88-vdW": 0.0, "spread": "0.00 eV"}, "top_eV": {"r²SCAN+rVV10": -1.43, "rev-vdW-DF2": -1.15, "optB88-vdW": -1.26, "spread": "0.28 eV (20%)"}, "reaction_energy_eV": {"r²SCAN+rVV10": -2.54, "rev-vdW-DF2": -2.2, "optB88-vdW": -2.36, "spread": "0.34 eV (13%)"}, "vibrations": "estimated"}, "log10_rate_of_the_fastest_reaction_per_site_per_second": {"r²SCAN+rVV10": [4.2, 4.1, 4.1], "rev-vdW-DF2": [4.2, 4.1, 4.1], "optB88-vdW": [4.2, 4.1, 4.1], "spread": [0.0, 0.0, 0.0]}}, "SiO₂": "It wasn't calculated, since this layer isn't shown to stay at any of these temperatures, by any of the methods."}, "comparison": {"about": "These are calculated steps on ideal slabs, and no forecast of whether or where a film grows, even where the methods agree. A rule that we built on such steps called 22 of 50 published cases of selective deposition rightly (44%), where always saying “no selectivity” gets 25. What follows comes from the same states as the rates above. The precursor's uptake is how often an empty site gains it for at least a second. Where the bound molecule stays that long, every collision is assumed to count, less any that a calculated saddle before that state turns back. Otherwise it's the collisions times the chance of its likeliest reaction that leaves its central atom there. It has a range where a product can fall back or carry that atom off, or where the whole molecule, if it ignored its neighbours, would fill most sites but leaves within a second, as the further step that uses that state up takes a second or no time. Where r²SCAN+rVV10 has a by-product leave within that second, its calculated exit is the further step, and gives no range. By our own criterion the inhibitor stays where a lone molecule takes the layer's form within 100 s at 100 Pa, and then can't return to the gas within a second. A form that loses an H to a metal, or an acidic one to a bare metallic nitride's N or a metal's adsorbed O (whose hop to the metal is assumed), stays instead unless it's over 0.2 eV uphill in free energy, with that H adsorbed or gone as H₂ at 0.1 Pa, and always where we lack the H's energy. The layer is then taken to be complete, unless heat removes one of its molecules, or takes one over the top of a scission on a metal (other than a β hydrogen's), within a second, which may only thin it, and the precursor then has no rate. Nor has it where a form that wouldn't last crosses such a top, or loses one of two fragments other than H, sooner than it returns to the gas. Otherwise, where no form stays the surface is taken to be clean, though a few molecules may still break there, and where only another form does, whose layer wasn't calculated, the precursor has no rate. A layer is full by our own cut-off on what a further molecule gains, and a missing molecule's site is as it was before the inhibitor came. Further bonds, cross-links and reactions of a molecule's leftover ligands are left out, and only a few sorts of loss were searched. A form that has given off a by-product is assumed not to return, though on a hydroxylated oxide it might, by taking a neighbouring OH's proton.", "the_inhibitor's_fate": {"Mo(110)": {"note": "These leave out its decomposition, which has no calculated rate.", "r²SCAN+rVV10": ["stays unless it decomposes", "stays unless it decomposes", "stays unless it decomposes"], "rev-vdW-DF2": ["stays unless it decomposes", "stays unless it decomposes", "stays unless it decomposes"], "optB88-vdW": ["stays unless it decomposes", "stays unless it decomposes", "stays unless it decomposes"]}, "SiO₂": {"r²SCAN+rVV10": ["reacts too slowly to stay", "reacts too slowly to stay", "reacts too slowly to stay"], "rev-vdW-DF2": ["reacts too slowly to stay", "reacts too slowly to stay", "reacts too slowly to stay"], "optB88-vdW": ["reacts too slowly to stay", "reacts too slowly to stay", "reacts too slowly to stay"], "HSE06-D3(BJ)": ["reacts too slowly to stay", "reacts too slowly to stay", "reacts too slowly to stay"], "ωB97M-V": ["reacts too slowly to stay", "reacts too slowly to stay", "reacts too slowly to stay"]}}, "log10_of_the_precursor's_uptake_on_Mo(110)_over_that_on_SiO₂": {"without the inhibitor": {"r²SCAN+rVV10": ["5.9 to 7.4", "5.9 to 9.7", "5.9 to 11.3"], "rev-vdW-DF2": ["6.5 to 8.9", "6.4 to 10.9", "6.3 to 12.3"], "optB88-vdW": ["0.0 to 3.2", "2.0 to 6.3", "2.6 to 8.4"], "spread": [6.5, 4.6, 3.9]}}, "at_250_C": {"the inhibitor": "By r²SCAN+rVV10, on Mo(110) the inhibitor stays unless it decomposes, and on SiO₂ it reacts too slowly to stay. On Mo(110) no rate is given for the layer's loss by heat. On SiO₂ the inhibitor would react in about 10^4.9 s, so a longer dose or a slightly lower barrier would leave some of it. On SiO₂ the inhibitor's own barrier is rough, as its top is no saddle. The film's own surface is like Mo(110), so in this model further doses of the inhibitor would fare on the film as they do there.", "without the inhibitor": "By r²SCAN+rVV10, on Mo(110) the precursor binds by 4.0 eV and stays, and is assumed to be taken up at every collision, which is an upper limit, as any barrier on its way in is left out. On Mo(110) its bound state already has a bond far longer than in the gas, and so is partly reacted. On SiO₂ the precursor is taken up by reacting (O–H* + Mo(PhEt)₂ → O–Mo(PhEt)(PhEt·H)*), at very roughly 10^-6 s⁻¹, or at very roughly 10^-2 s⁻¹ if that product, which can fall back, is used up at once. On SiO₂ the top is approximate, so the rate is rough. On SiO₂ that reaction may have an easier way than the one that is given, so the rate may be too low. Its calculated uptake is at least tenfold faster on Mo(110) by all 3 methods."}}, "run_times": {"about": "Measured hours of all the calculations that this pair draws on, most of which other records share. A card is a GPU.", "programs": ["dft", "dft", "PET-MAD-S 1.6.0", "simple-dftd3 1.7"], "r²SCAN+rVV10": {"core_hours": 1380.87, "card_hours": 1.86}, "rev-vdW-DF2": {"core_hours": 141.27}, "optB88-vdW": {"core_hours": 143.41}, "HSE06-D3(BJ)": {"core_hours": 2.75, "card_hours": 0.17}, "ωB97M-V": {"core_hours": 7.06, "card_hours": 0.29}, "searches, and other runs": {"core_hours": 458.57, "card_hours": 0.27}}}